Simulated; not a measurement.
{"formula": "C10H14O5", "space_group": "P-1", "property": "effective masses", "method": {"name": "r²SCAN+rVV10 without spin–orbit coupling or phonons, as the bare bands' conductivity masses, averaged over each edge's carriers at 300 K", "program": "The DFT code and BoltzTraP2 26.3.1"}, "notes": ["A carrier's mass is the harmonic mean over directions.", "The distance to the next band is the least at one k-point, among the states within 0.1 eV of the edge.", "A density-of-states mass gives the effective density of states at 300 K, and can lie under the conductivity mass where a band isn't parabolic.", "Values are capped at 50 mₑ. A heavier mass is only rough, and the interpolation's noise can make it far too light.", "The remaining notes are on the crystal's structure and ground state.", "In a crystal of molecules, the gap in r²SCAN+rVV10 was typically 35 to 45% narrower than by G₀W₀ in our tests."], "structure": {"cell": {"a": 7.324, "b": 8.26, "c": 8.874, "alpha": 85, "beta": 68.8, "gamma": 81.5}, "sites": [["C", "2i", 0.0188, 0.3964, 0.2862], ["C", "2i", 0.0819, 0.5618, 0.2818], ["C", "2i", 0.1473, 0.6236, 0.7558], ["C", "2i", 0.1917, 0.7921, 0.7701], ["C", "2i", 0.1908, 0.9141, 0.6291], ["C", "2i", 0.2765, 0.5109, 0.8011], ["C", "2i", 0.2798, 0.8622, 0.4587], ["C", "2i", 0.2915, 0.3304, 0.8191], ["C", "2i", 0.4021, 0.7545, 0.7816], ["C", "2i", 0.4328, 0.8488, 0.9067], ["H", "2i", 0.0248, 0.3644, 0.6203], ["H", "2i", 0.022, 0.9765, 0.8811], ["H", "2i", 0.0898, 0.6307, 0.1694], ["H", "2i", 0.2819, 0.2772, 0.7144], ["H", "2i", 0.2254, 0.547, 0.2953], ["H", "2i", 0.3319, 0.7319, 0.4508], ["H", "2i", 0.1692, 0.8946, 0.4018], ["H", "2i", 0.1714, 0.2908, 0.9252], ["H", "2i", 0.3321, 0.8211, 0.0278], ["H", "2i", 0.3241, 0.2508, 0.359], ["H", "2i", 0.4031, 0.9322, 0.3969], ["H", "2i", 0.4047, 0.9796, 0.88], ["H", "2i", 0.4315, 0.2831, 0.8328], ["H", "2i", 0.4145, 0.1803, 0.0996], ["O", "2i", 0.0547, 0.8626, 0.9129], ["O", "2i", 0.1103, 0.2713, 0.3273], ["O", "2i", 0.1164, 0.0541, 0.6646], ["O", "2i", 0.4119, 0.5773, 0.8347], ["O", "2i", 0.4563, 0.234, 0.3695]], "relaxed_in": "r²SCAN+rVV10", "starting_structure": "a measured one from the Crystallography Open Database"}, "values": {"electron_mass_mₑ": "over 50", "electron_masses_by_direction_mₑ": {"at 12° from a": 32, "at 4° from b": "over 50", "at 4° from the normal to the ab plane": "over 50"}, "electron_density_of_states_mass_mₑ": 14, "effective_density_of_conduction_states_at_300_K_per_cm3": 1.4e+21, "conduction_bottom_at": "Γ", "distance_to_the_next_conduction_band_eV": 0.05, "hole_mass_mₑ": 12, "hole_masses_by_direction_mₑ": {"at 17° from [1−10]": 6.7, "at 17° from the normal to the ab plane": 15, "at 10° from [110]": 42}, "hole_density_of_states_mass_mₑ": 8.9, "effective_density_of_valence_states_at_300_K_per_cm3": 6.7e+20, "valence_top_at": "Γ", "distance_to_the_next_valence_band_eV": 0.0}, "ground_state": {"method": "r²SCAN+rVV10", "program": "dft", "energy_above_hull_meV_per_atom": 191, "magnetic_order": "none"}, "notes_on_the_results": {"notes": ["Electrons, whose edge lies at Γ: 32.3 mₑ at 12° from a, 71 at 4° from b and 280 at 4° from the normal to the ab plane, with a harmonic mean of 62. Their density-of-states mass, with all bands and valleys, is 14.3 mₑ. At the edge's own wavevector, the next band lies 0.12 eV higher. Among the states within 0.1 eV of the edge, that vertical distance falls to about 0.05 eV.", "The remaining notes are on the crystal's structure and ground state.", "Its volume ends 6% smaller than in the measured structure from which it began. The calculation leaves out thermal and zero-point expansion."], "on_the_method": {"known_error": "We have no test on crystals of molecules or on bands as narrow as its electrons' and holes', whose masses depend strongly on the functional, and whose real carriers often hop as small polarons."}}, "run_times": {"this_property": ["r²SCAN+rVV10 single point with band energies, 4 runs (58 atoms, 24 k-points): from 17 s (bands at 61 k-points) to 40 s (bands at 320 k-points) on 16 vCPUs (AMD EPYC), summing to 1.9 min.", "BoltzTraP2, band interpolation and Boltzmann transport (58 atoms, 7 bands, 288 irreducible k-points): 3 s on 4 vCPUs (Intel Xeon).", "Together these used 30 vCPU-minutes."]}}